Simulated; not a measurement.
{"formula": "ScGaO3", "space_group": "P6_3cm", "property": "Seebeck coefficient against doping and temperature", "of": {"carriers": "holes"}, "method": {"name": "Boltzmann equation at a constant relaxation time, on HSE06's bands with spin–orbit coupling, as our own script fitted them to its levels and r²SCAN's", "program": "The DFT code and BoltzTraP2 26.3.1", "known_error": "In our only tests with gaps over 1 eV in r²SCAN, on three oxides and TiCoSb, whose gaps reach 2.2 eV, it fell short of all 14 measured coefficients, typically by a third. Our checks add no k-points between the lines that a note describes, so a value can occasionally be off by several times what they show, above all where many bands cross near an edge, as in a supercell."}, "notes": ["Each mass is that of one parabolic band with as many holes and the same conductivity or Seebeck coefficient.", "The values without an axis are for grains of all orientations side by side.", "While one sign of carrier conducts, the coefficient depends on how the relaxation time changes with energy, and not on its length. The second set of values has scattering in proportion to the density of states, which in doped crystals missed measurements by more, nearly always falling short, and sometimes had the wrong sign.", "Doping only moves the Fermi level in the static crystal's bands, which is crude at 10²¹ per cm³. Phonon drag and polarons are left out, and whether the crystal can be so doped or so heated isn't calculated.", "The remaining notes are on the crystal's structure and ground state.", "The gap in r²SCAN is typically 20 to 30% too narrow, by our tests."], "caution": "Some of these results are doubtful; see the notes after them.", "values": {"net_doping_per_cm3": [1e+18, 1e+19, 1e+20, 1e+21], "seebeck_coefficient_microvolt_per_K": {"300 K": [752, 554, 357, 172], "600 K": [827, 628, 430, 234], "900 K": [862, 663, 465, 267]}, "seebeck_coefficient_with_scattering_by_density_of_states_microvolt_per_K": {"300 K": [696, 498, 303, 132], "600 K": [785, 587, 389, 196], "900 K": [826, 628, 430, 233]}, "seebeck_coefficient_by_axis_microvolt_per_K": {"a": {"300 K": [737, 538, 342, 157], "600 K": [813, 615, 416, 221], "900 K": [855, 657, 458, 262]}, "c": {"300 K": [764, 566, 369, 184], "600 K": [835, 637, 439, 242], "900 K": [865, 667, 469, 270]}}, "conductivity_over_relaxation_time_1e18_per_ohm_m_s": {"300 K": [0.012, 0.12, 1.2, 11], "600 K": [0.0098, 0.098, 0.98, 9.4], "900 K": [0.0079, 0.079, 0.79, 7.6]}, "conductivity_over_relaxation_time_by_axis_1e18_per_ohm_m_s": {"a": {"300 K": [0.0079, 0.079, 0.78, 7.0], "600 K": [0.0058, 0.058, 0.57, 5.4], "900 K": [0.0044, 0.044, 0.44, 4.2]}, "c": {"300 K": [0.02, 0.2, 2.0, 20], "600 K": [0.018, 0.18, 1.8, 17], "900 K": [0.015, 0.15, 1.5, 14]}}, "fermi_level_below_the_valence_band_top_eV": {"300 K": [-0.16, -0.1, -0.04, 0.03], "600 K": [-0.38, -0.26, -0.14, -0.01], "900 K": [-0.62, -0.44, -0.26, -0.08]}, "conductivity_mass_in_electron_masses": {"300 K": [2.4, 2.4, 2.4, 2.5], "600 K": [2.9, 2.9, 2.9, 3.0], "900 K": [3.6, 3.6, 3.6, 3.7]}, "seebeck_mass_in_electron_masses": {"300 K": [7.4, 7.4, 7.4, 7.5], "600 K": [6.6, 6.6, 6.6, 6.4], "900 K": [5.8, 5.8, 5.7, 5.6]}, "highest_power_factor_over_relaxation_time_1e10_W_per_m_K2_s": {"300 K": 33, "600 K": 52, "900 K": 54}, "doping_at_that_power_factor_per_cm3": {"300 K": 1e+21, "600 K": 1e+21, "900 K": 1e+21}, "seebeck_coefficient_at_that_power_factor_microvolt_per_K": {"300 K": 172, "600 K": 234, "900 K": 267}, "gap_of_these_bands_eV": 4.99}, "structure": {"cell": {"a": 5.719, "c": 11.507}, "sites": [["Sc", "2a", 0, 0, 0], ["Sc", "4b", "1/3", "2/3", 0.0386], ["Ga", "6c", 0.3339, 0, 0.2731], ["O", "2a", 0, 0, 0.2988], ["O", "4b", "1/3", "2/3", 0.2519], ["O", "6c", 0.306, 0, 0.106], ["O", "6c", 0.3611, 0, 0.438]], "relaxed_in": "r²SCAN", "starting_structure": "a calculated one from the Materials Project"}, "ground_state": {"method": "r²SCAN", "program": "dft", "energy_above_hull_meV_per_atom": 0, "magnetic_order": "none"}, "notes_on_the_results": {"notes": ["The bands are r²SCAN's, corrected by a fit to HSE06's own levels at 36 k-points. Near the edges the fit misses a point that is left out of it by about 3 meV, on average.", "The bands have a gap of 4.99 eV, against a gap of 3.93 eV in r²SCAN with spin–orbit coupling.", "Within 0.3 eV of their top, the valence bands have maxima at M (3 valleys), at M (3 valleys, 0.03 eV lower), at Γ (one valley, 0.12 eV lower), at a point near k = (0.24, 0, 0.5) (one valley, in one spin–orbit branch, 0.12 eV lower) and further off at other points. Here k is in the reciprocal axes of the conventional cell. Valleys with a barrier of under 15 meV between them count as one. Where the coupling parts the spins, a valley that is named for a point may lie beside it. Where two bands cross, the interpolation can make the crossing look like a valley.", "The sums count the calculated bands' states within 1.2 eV of the band edges, with BoltzTraP2's limit on the Fermi function's argument (fd._FD_XMAX) set to 60. For the second set, our script finds the mean squared velocity at each energy in bins of 0.005 meV, on up to eight randomly shifted k-meshes.", "BoltzTraP2 interpolated the bands from 207 k-points that symmetry leaves distinct, and misses further points near the edges by about 4 meV. The crystal's lattice planes lie up to 11.5 Å apart, so each k-point near a band edge was put on a line of 16 across the zone, at right angles to those planes. As a check, the sums were repeated with lines of half as many, and with a Fourier series that is smoother from one line to the next, each time with other random shifts. That changes the given tables of Seebeck coefficients and conductivities by 5% or less, with a coefficient's size taken as at least 86 μV/K and at most 500.", "The highest power factor is sought among the dopings of 10¹⁷ to 10²¹ per cm³ that give the coefficient the carriers' own sign, and leave the Fermi level within 0.5 eV of the gap. At 300, 600 and 900 K it is still rising at one of those limits."]}, "run_times": {"this_property": ["r²SCAN+SOC single point with band energies, 4 runs (30 atoms, 32 k-points): from 25 s (bands at 6 k-points) to 81 s (bands at 50 k-points) on 16 vCPUs (AMD EPYC), summing to 3.8 min.", "Gaussian-process model of a hybrid's correction to the bands, 3 runs: 1 to 2 s each on 4 vCPUs (AMD EPYC), summing to 5 s.", "HSE06+SOC single point with band energies, 5 runs (30 atoms, 18 k-points, bands at 6 k-points, light settings): 3.0 to 3.7 min each on 32 vCPUs (AMD EPYC), summing to 17 min.", "r²SCAN+SOC single point with band energies, 3 runs (30 atoms, 32 k-points, bands at 43 k-points): 70 s to 2.9 min each on 16 vCPUs (Intel Xeon), summing to 6.5 min.", "BoltzTraP2, band interpolation and Boltzmann transport, 3 runs (30 atoms, 40 bands): from 38 s to 52 s (both of those: 207 irreducible k-points) on 4 vCPUs (AMD EPYC), summing to 2.2 min.", "BoltzTraP2, band interpolation and search for valleys (30 atoms, 40 bands, 84 irreducible k-points): 3 s on 4 vCPUs (AMD EPYC).", "Together these used 12 vCPU-hours."]}}